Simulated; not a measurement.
{"formula": "TeI4", "space_group": "I4_1/amd", "property": "the band gap in LAK, TASK, mTASK or HLE17, semilocal stand-ins for a hybrid", "method": {"name": "a meta-GGA made for gaps, starting from the crystal as relaxed in r²SCAN+rVV10", "program": "VASP 6.6.1", "settings": {"functional": "TASK"}, "run_in": "TASK", "in_general": "Each meta-GGA is self-consistent on the ground state's structure and magnetic order, without spin–orbit coupling. Against measured gaps, our mean signed errors for s–p semiconductors and for insulators over 4.5 eV were: TASK +0.1 and −0.5 eV, mTASK +0.4 and +0.5, LAK −0.2 and −2.4, HLE17 −0.3 and −1.7, and r²SCAN −0.6 and −2.5. All were low for oxides with empty d shells, and TASK averaged −0.7 in oxides and fluorides. VASP gives the levels, and our own scripts find the band edges. Any check in GPAW calls Libxc through a wrapper of our own for LAK and HLE17, and makes some of its PAW files afresh."}, "structure": {"origin_choice": 2, "cell": {"a": 16.895, "c": 11.79}, "sites": [["Te", "16h", 0, 0.1106, 0.229], ["I", "16h", 0, 0.12, 0.5051], ["I", "16h", 0, 0.1261, -0.005], ["I", "32i", 0.1237, 0.0015, 0.2399]], "relaxed_in": "r²SCAN+rVV10", "starting_structure": "a calculated one from the Materials Project"}, "values": {"band_gap_in_TASK_in_eV": 2.15, "excess_of_the_least_direct_gap_over_the_band_gap_in_TASK_in_eV": 0.02}, "notes_on_the_results": {"notes": ["Band gap in TASK, by VASP, on the structure that r²SCAN+rVV10 gave: 2.15 eV, indirect, from a point near k = (0.18, 0, 0.41) to a point near k = (0, 0, 0.53). At their nearest, the two edges' k-points lie 0.10 Å⁻¹ apart. The least direct gap is 2.17 eV, at a point near k = (0.07, 0, 0.47). Here k is in the reciprocal axes of the conventional cell.", "Band gap in r²SCAN+rVV10 itself, by our DFT code in the ground state: 1.75 eV, indirect, from the zone-boundary point k = (0.5, 0, 0.5) to a point near k = (0, 0, 0.53)."]}, "run_times": {"this_calculation": ["VASP, TASK ground state and band-edge search (40 atoms, 2×2×2 k-mesh): 1.8 h on 16 vCPUs (AMD EPYC)."]}}